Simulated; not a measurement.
{"formula": "Ba2CuZnMn2F14", "space_group": "C2/c", "property": "orbital make-up of the electronic states", "method": {"name": "r²SCAN+U (U = 3 eV on Cu and 1.7 eV on Mn), with Löwdin's projections of the states", "program": "our DFT code", "known_error": "In our tests on eleven compounds of Cr to Ni, VASP's U, which acts on other orbitals than our DFT code's, gave the d states 1 to 9 points more of the valence edge, in one made the lowest empty state another band's, and moved the d states' centre up by up to 0.4 eV and the anion's p down by up to 0.6 in the five where those were compared, while another choice of orbitals often changes a share by 10 to 60% of itself."}, "notes": ["Our DFT code projects the states on free atoms' orbitals, made orthogonal by Löwdin's method, and our own script averages over energy, so counts and shares are approximate.", "A shell's centre is the mean energy of the middle 80% of its filled states, over all its element's atoms, and its marks are the means around their 10% and 90% points. Its count includes its share of the bonds, so a formally empty shell has one too.", "What a shell has below the lowest energy that is counted, as in the 2s bands of N, O and F, is left out, so its count can be short.", "In our tests against measurement (in arXiv:1505.05245 and arXiv:2007.11150), r²SCAN put the d states of Zn and Cd 1.6 to 3.2 eV too high.", "Energies are from the valence-band top, and states are counted down to −12 eV, or −17 for Ba 5p and Zn 3d. A shell may have gaps between its marks, so its centre is a mean and needn't be a level. Weight in a distant band can pull a mark far out, and the centre too.", "The U lowers the filled states of the shell that it acts on and raises the empty ones, so these figures depend on its size.", "The shares of the highest filled and the lowest empty state are means over any states that are degenerate with them. Those within 0.3 eV can differ, since a flatter band nearby can outweigh that state.", "The rest of the states lies in shells that aren't named, such as most elements' outer s, or in no orbital, as between the atoms. Most metals' empty p shells aren't projected on, so their neighbours' counts and shares take in part of that weight.", "The empty d shell of Ba is projected on for the shares, and not for the counts.", "The d shell of Ba is wide enough to take in part of the neighbours' states, so its weight in the filled states can be too high.", "These states are calculated without spin–orbit coupling, which would split Ba 5p.", "The remaining notes are on the crystal's structure and ground state.", "In our tests on five chlorides and bromides, the gap in r²SCAN with a U was up to 1.5 eV too narrow. We have tested no fluoride, whose gap may be several eV too narrow.", "r²SCAN+U can choose the wrong magnetic order, or give one to a crystal that really has none.", "Where Cu is beyond divalent, the gap and the moments can be false: r²SCAN with a U gave both to LaCuO₃, whose films are paramagnetic metals (Wang et al., arXiv:2504.07369, 2025)."], "caution": "The crystal's structure or ground state is in some doubt; see the notes after the results.", "values": {"filled_shells": {"Ba 5p": {"electrons_per_atom": 6.0, "centre_eV": -10.4, "lower_mark_eV": -10.5, "upper_mark_eV": -9.2}, "Cu 3d": {"electrons_per_atom": 9.1, "centre_eV": -3.31, "lower_mark_eV": -5.7, "upper_mark_eV": -1.5}, "Zn 3d": {"electrons_per_atom": 10.0, "centre_eV": -4.67, "lower_mark_eV": -5.8, "upper_mark_eV": -2.9}, "Mn 3d": {"electrons_per_atom": 4.8, "centre_eV": -3.71, "lower_mark_eV": -6.0, "upper_mark_eV": -0.8}, "F 2p": {"electrons_per_atom": 5.7, "centre_eV": -3.69, "lower_mark_eV": -5.7, "upper_mark_eV": -2.2}}, "shares_within_0.3_eV_of_the_valence_band_top_percent": {"Mn 3d": 50, "F 2p": 44, "Cu 3d": 2, "Ba 5d": 1, "the rest": 3}, "shares_within_0.3_eV_of_the_conduction_band_bottom_percent": {"Mn 3d": 63, "F 2p": 31, "Cu 3d": 1, "Ba 5d": 1, "the rest": 4}, "shares_of_the_highest_filled_state_percent": {"Mn 3d": 47, "F 2p": 45, "Cu 3d": 5, "the rest": 3}, "shares_of_the_lowest_empty_state_percent": {"Mn 3d": 64, "F 2p": 29, "Ba 5d": 1, "the rest": 5}, "other_spins_edge_below_the_valence_band_top_eV": 1.36, "other_spins_edge_above_the_conduction_band_bottom_eV": 2.01, "top_and_bottom_have_opposite_spins": false}, "structure": {"cell": {"a": 13.698, "b": 5.269, "c": 14.527, "beta": 93.05}, "sites": [["Ba", "8f", 0.1865, 0.4412, 0.1256], ["Cu", "4a", 0, 0, 0], ["Zn", "4e", 0, 0.9485, 0.25], ["Mn", "8f", 0.1183, 0.4936, 0.3747], ["F", "8f", 0.0044, 0.3962, 0.6624], ["F", "8f", 0.0481, 0.064, 0.127], ["F", "8f", 0.0774, 0.2969, 0.4907], ["F", "8f", 0.1133, 0.2171, 0.291], ["F", "8f", 0.1357, 0.2223, 0.9556], ["F", "8f", 0.1647, 0.2684, 0.7714], ["F", "8f", 0.2455, 0.4153, 0.4082]], "relaxed_in": "r²SCAN+U (U = 3 eV on Cu and 1.7 eV on Mn)", "starting_structure": "a calculated one from the Materials Project"}, "ground_state": {"method": "r²SCAN+U", "program": "our DFT code", "energy_above_hull_meV_per_atom": 22, "magnetic_order": "ferrimagnetic", "kind_of_order_is_decided_in_this_method": false}, "notes_on_the_results": {"notes": ["The highest energy at which Ba 5p holds most of the states is −10.25 eV, and the next band begins 3.50 eV above that.", "The remaining notes are on the crystal's structure and ground state.", "The magnetic order is undecided, since the lowest states are too close to rank with confidence.", "The electrons with a U may settle in several states, and this is the lowest that a search found in this cell."]}, "run_times": {"this_property": ["Our DFT code, r²SCAN+U single point with density of states, 2 runs (40 atoms, 75 k-points, 484-point k-mesh for the density of states, spin-polarised): 5.1 to 5.3 min each on 16 vCPUs (AMD EPYC).", "Of these, the runs added for the analysis of the shells (methods run: r²SCAN+U) used 82 vCPU-minutes.", "Of these, the runs added for the analysis of the band edges (methods run: r²SCAN+U) used 85 vCPU-minutes.", "A calculation may also rest on runs that weren't added for it."]}}